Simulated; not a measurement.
{"formula": "Sb2TeS2", "space_group": "R3m", "property": "orbital make-up of the electronic states", "method": {"name": "r²SCAN+rVV10, with Löwdin's projections of the states", "program": "our DFT code", "known_error": "In our tests on 61 crystals, our DFT code and VASP agreed within 0.05 eV on a centre and 1 point on a share nine times in ten, but another choice of orbitals often changes a share by 10 to 60% of itself, and typically moves a centre by 0.1 eV, or by 0.3 for an early metal's d and 0.7 for a metal's p."}, "notes": ["Our DFT code projects the states on free atoms' orbitals, made orthogonal by Löwdin's method, and our own script averages over energy, so counts and shares are approximate.", "A shell's centre is the mean energy of the middle 80% of its filled states, over all its element's atoms, and its marks are the means around their 10% and 90% points. Its count includes its share of the bonds, so a formally empty shell has one too.", "Energies are from the valence-band top, and states are counted down to −17 eV. A shell may have gaps between its marks, so its centre is a mean and needn't be a level. Weight in a distant band can pull a mark far out, and the centre too.", "The shares of the highest filled and the lowest empty state are means over any states that are degenerate with them. Those within 0.3 eV can differ, since a flatter band nearby can outweigh that state.", "The rest of the states lies in shells that aren't named, such as most elements' outer s, or in no orbital, as between the atoms.", "These states are calculated without spin–orbit coupling, which would split Sb 5p and Te 5p.", "The remaining notes are on the crystal's structure and ground state.", "Without spin–orbit coupling, a narrow gap in r²SCAN+rVV10 of a compound of Sb, Te, Hg or Tl can be too wide as well as too narrow.", "With spin–orbit coupling a gap in r²SCAN+rVV10 is usually too narrow, so it needn't be nearer the real one than the gap without."], "structure": {"cell": {"a": 4.026, "c": 28.719}, "sites": [["Sb", "3a", 0, 0, 0], ["Sb", "3a", 0, 0, 0.2121], ["Te", "3a", 0, 0, 0.3958], ["S", "3a", 0, 0, 0.6048], ["S", "3a", 0, 0, 0.8312]], "relaxed_in": "r²SCAN+rVV10", "starting_structure": "a calculated one from the Alexandria database"}, "values": {"filled_shells": {"Sb 5s": {"electrons_per_atom": 1.9, "centre_eV": -8.48, "lower_mark_eV": -12.9, "upper_mark_eV": -1.2}, "Sb 5p": {"electrons_per_atom": 2.5, "centre_eV": null, "lower_mark_eV": null, "upper_mark_eV": -1.8}, "Te 5s": {"electrons_per_atom": 1.9, "centre_eV": -11.04, "lower_mark_eV": -12.6, "upper_mark_eV": -6.6}, "Te 5p": {"electrons_per_atom": 4.1, "centre_eV": -2.63, "lower_mark_eV": -6.0, "upper_mark_eV": -0.7}, "S 3p": {"electrons_per_atom": 4.6, "centre_eV": -3.1, "lower_mark_eV": -6.4, "upper_mark_eV": -0.8}}, "shares_within_0.3_eV_of_the_valence_band_top_percent": {"S 3p": 43, "Te 5p": 23, "Sb 5s": 17, "Sb 5p": 12, "Te 5s": 1, "the rest": 4}, "shares_within_0.3_eV_of_the_conduction_band_bottom_percent": {"Sb 5p": 59, "Te 5p": 16, "S 3p": 8, "Sb 5s": 4, "Te 5s": 1, "the rest": 13}, "shares_of_the_highest_filled_state_percent": {"S 3p": 51, "Te 5p": 21, "Sb 5s": 20, "Sb 5p": 4, "the rest": 3}, "shares_of_the_lowest_empty_state_percent": {"Sb 5p": 55, "Te 5p": 19, "S 3p": 6, "Sb 5s": 5, "Te 5s": 1, "the rest": 13}}, "ground_state": {"method": "r²SCAN+rVV10", "program": "our DFT code", "energy_above_hull_meV_per_atom": 44, "magnetic_order": "none"}, "notes_on_the_results": {"notes": ["Part of Sb 5p lies far down, among the s bands, which pull its lower mark down to −11.4 eV, and can pull its centre too, which comes out at −4.45 eV, so neither is given as a value."]}, "run_times": {"this_property": ["Our DFT code, r²SCAN+rVV10 single point with density of states (5 atoms, 9×9×9 k-mesh, 16×16×16 k-mesh for the density of states): 19 s on 16 vCPUs (AMD EPYC)."]}}